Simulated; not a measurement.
{"formula": "HfNi5Ge", "space_group": "P4/mmm", "property": "relaxed structure and formation energy", "method": {"name": "r²SCAN", "program": "dft", "known_error": "On alloys and other crystals with few anions or none in our tests, it missed measured formation enthalpies by 0.05 eV per atom and volumes by 1.5% on average. Its competing phases and elements may have used any of our builds. Put on one zero, their energies agreed within 0.13 meV per atom in nine of ten, but about one magnetic run in fifty ended in another state."}, "notes": ["A learned potential took the relaxation's first steps, and DFT finished it. No distortion of lower symmetry was looked for, except any that an order of spins or orbitals brings, so the crystal may be unstable against one.", "The values with spin–orbit coupling rest on a further run, with no atom moved. All the others leave it out.", "The hull is built from a list of measured and predicted phases of these elements, in the same method. Most of those were relaxed by a learned potential and then loosely by DFT, which in a few left the potential's cell as it was.", "In our tests the cohesive energies of 22 transition metals missed by 0.4 eV per atom on average, and a compound carries its elements' errors in proportion.", "The states at the Fermi level are averaged over about 0.1 eV.", "A label such as Ni1 counts that element's sites, in the structure's order.", "The formation energy is relative to hcp Hf, ferromagnetic fcc Ni and diamond Ge.", "Our list of phases has no other structure of this formula, so none was compared."], "structure": {"cell": {"a": 3.717, "c": 6.508}, "sites": [["Hf", "1a", 0, 0, 0], ["Ni", "1c", 0.5, 0.5, 0], ["Ni", "4i", 0, 0.5, 0.2811], ["Ge", "1d", 0.5, 0.5, 0.5]], "relaxed_in": "r²SCAN", "before_relaxation": {"source": "a calculated one from the Alexandria database", "space_group": "P4/mmm", "cell": {"a": 3.756, "c": 6.567}, "sites": [["Hf", "1a", 0, 0, 0], ["Ni", "1c", 0.5, 0.5, 0], ["Ni", "4i", 0, 0.5, 0.2808], ["Ge", "1d", 0.5, 0.5, 0.5]]}}, "values": {"formation_energy_eV_per_atom": -0.339, "energy_above_hull_meV_per_atom": 76, "cohesive_energy_eV_per_atom": 5.13, "band_gap_eV": 0.0, "states_at_fermi_level_per_eV_per_atom": 0.22, "unenhanced_sommerfeld_coefficient_mJ_per_K2_per_mol_of_atoms": 0.52, "density_g_per_cm3": 10.06, "volume_Å3_per_atom": 12.84, "magnetic_order": "none", "formation_energy_with_spin_orbit_eV_per_atom": -0.343, "band_gap_with_spin_orbit_eV": 0.0, "states_at_fermi_level_with_spin_orbit_per_eV_per_atom": 0.22, "dimensions_of_bonding": 3, "is_polar": false, "nearest_neighbours_Å": {"Ni–Ge": 2.34, "Hf–Ni": 2.61, "Ni–Ni": 2.61}, "neighbours": {"Hf": "12 Ni (8 at 2.61 and 4 at 2.63 Å) [cuboctahedron]", "Ni1": "8 Ni at 2.61 Å and 4 Hf at 2.63 Å [cuboctahedron]", "Ni2": "2 Ge at 2.34 Å (105° apart), 2 Hf at 2.61 Å and 7 Ni (2 at 2.61, 4 at 2.63 and 1 at 2.85 Å)", "Ge": "8 Ni at 2.34 Å [cube]"}, "shortest_distances_of_other_pairs_Å": {"Hf–Hf": 3.72, "Ge–Ge": 3.72}, "lowest_mixture_of_other_formulas": [{"formula": "HfNi3", "space_group": "P6_3/mmc", "share_of_atoms": 0.422, "formation_energy_eV_per_atom": -0.501}, {"formula": "Ni3Ge", "space_group": "Pm-3m", "share_of_atoms": 0.398, "formation_energy_eV_per_atom": -0.244, "structure_is_from": "the Materials Project"}, {"formula": "Hf6Ni16Ge7", "space_group": "Fm-3m", "share_of_atoms": 0.18, "formation_energy_eV_per_atom": -0.592, "structure_is_from": "the Materials Project"}], "energy_above_that_mixture_meV_per_atom": 76}, "notes_on_the_results": {"notes": ["No lower state came from starting with parallel spins.", "Its electrons could fill whole bands, but these overlap the next by at least 1.52 eV."]}, "run_times": {"relaxation_and_ground_state": ["The learned potential PET-OMat, first guess at the structure, which DFT may not use (7 atoms): 9 s on 4 vCPUs (AMD EPYC).", "r²SCAN single point, 5 runs (7 atoms): from 8 s (384 k-points, light settings) to 14 s (968 k-points) on 4 vCPUs, summing to 55 s.", "r²SCAN relaxation (7 atoms, 392 k-points, 7 steps): 23 s on 4 vCPUs (Intel Xeon).", "r²SCAN relaxation (7 atoms, 968 k-points, 4 steps): 9 s on 16 vCPUs (AMD EPYC).", "r²SCAN single point with band energies (7 atoms, 486 k-points, bands at 234 k-points): 15 s on 4 vCPUs (AMD EPYC).", "r²SCAN single point with density of states (7 atoms, 216 k-points, 1,728-point k-mesh for the density of states): 15 s on 4 vCPUs (AMD EPYC).", "r²SCAN+SOC single point with density of states (7 atoms, 216 k-points, 1,728-point k-mesh for the density of states): 17 s on 16 vCPUs (AMD EPYC).", "Together these used 15 vCPU-minutes."]}}